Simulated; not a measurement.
{"formula": "HgGeSe", "space_group": "P3m1", "property": "Seebeck coefficient against doping and temperature", "of": {"carriers": "electrons"}, "method": {"name": "Boltzmann equation at a constant relaxation time, on r²SCAN's bands with spin–orbit coupling and without rVV10", "program": "The DFT code and BoltzTraP2 26.3.1", "known_error": "In our tests on six undoped semimetals at 300 K, it had the wrong sign in four, and missed the measured coefficients by 9 to 177 μV/K. In later tests with the DFT code on ScAs and WSi₂, whose bands overlap by over 1 eV, it had the right signs, and missed their small coefficients by up to 7 μV/K. In our tests on 18 doped crystals with gaps under 1 eV in r²SCAN, it missed 76 measured coefficients by 24 μV/K in the median, and nine in ten by under 100."}, "notes": ["BoltzTraP2 interpolated the bands from 517 k-points that symmetry leaves distinct, and misses further points near the edges by about 1 meV.", "The undoped values hang on the gap, and the coefficient above all on the assumption that electrons and holes have the same relaxation time.", "Each mass is that of one parabolic band with as many electrons and the same conductivity or Seebeck coefficient. Those are of the electrons alone, and count the undoped crystal's own among them.", "The values without an axis are for grains of all orientations side by side.", "While one sign of carrier conducts, the coefficient depends on how the relaxation time changes with energy, and not on its length. The second set of values has scattering in proportion to the density of states, which in doped crystals missed measurements by more, nearly always falling short, and sometimes had the wrong sign.", "Doping only moves the Fermi level in the static crystal's bands, which is crude at 10²¹ per cm³. Phonon drag and polarons are left out, and whether the crystal can be so doped or so heated isn't calculated.", "The remaining notes are on the crystal's structure and ground state.", "With spin–orbit coupling a gap in r²SCAN+rVV10 is usually too narrow, so it needn't be nearer the real one than the gap without."], "caution": "Some of these results are doubtful; see the notes after them.", "values": {"net_doping_per_cm3": [1e+18, 1e+19, 1e+20, 1e+21], "seebeck_coefficient_microvolt_per_K": {"300 K": [-98, -225, -91, -31], "600 K": [-49, -103, -150, -60], "900 K": [-51, -72, -161, -88]}, "seebeck_coefficient_with_scattering_by_density_of_states_microvolt_per_K": {"300 K": [-95, -183, -61, 4], "600 K": [-49, -87, -105, 0], "900 K": [-39, -53, -104, -13]}, "seebeck_coefficient_by_axis_microvolt_per_K": {"a": {"300 K": [-310, -245, -91, -28], "600 K": [-236, -239, -155, -56], "900 K": [-209, -214, -191, -82]}, "c": {"300 K": [128, -172, -92, -37], "600 K": [123, 68, -138, -71], "900 K": [99, 80, -96, -102]}}, "conductivity_over_relaxation_time_1e18_per_ohm_m_s": {"300 K": [0.52, 1.3, 12, 96], "600 K": [3.2, 3.5, 12, 94], "900 K": [7.5, 7.7, 13, 91]}, "conductivity_over_relaxation_time_by_axis_1e18_per_ohm_m_s": {"a": {"300 K": [0.4, 1.4, 13, 100], "600 K": [2.3, 2.9, 13, 99], "900 K": [5.5, 6.0, 14, 94]}, "c": {"300 K": [0.76, 1.1, 9.4, 86], "600 K": [5.0, 4.6, 9.6, 85], "900 K": [12, 11, 12, 83]}}, "undoped_seebeck_coefficient_microvolt_per_K": {"300 K": -38, "600 K": -42, "900 K": -48}, "undoped_seebeck_coefficient_with_scattering_by_density_of_states_microvolt_per_K": {"300 K": -47, "600 K": -44, "900 K": -38}, "undoped_seebeck_coefficient_by_axis_microvolt_per_K": {"a": {"300 K": -303, "600 K": -234, "900 K": -209}, "c": {"300 K": 179, "600 K": 128, "900 K": 101}}, "undoped_conductivity_over_relaxation_time_1e18_per_ohm_m_s": {"300 K": 0.5, "600 K": 3.2, "900 K": 7.5}, "undoped_conductivity_over_relaxation_time_by_axis_1e18_per_ohm_m_s": {"a": {"300 K": 0.34, "600 K": 2.3, "900 K": 5.4}, "c": {"300 K": 0.83, "600 K": 5.1, "900 K": 12}}, "undoped_carriers_of_each_sign_per_cm3": {"300 K": 2.2e+18, "600 K": 1.5e+19, "900 K": 3.9e+19}, "fermi_level_above_the_conduction_band_bottom_eV": {"300 K": [-0.04, 0.0, 0.11, 0.44], "600 K": [-0.04, -0.03, 0.09, 0.42], "900 K": [-0.04, -0.03, 0.06, 0.4]}, "conductivity_mass_in_electron_masses": {"300 K": [0.23, 0.23, 0.24, 0.29], "600 K": [0.24, 0.24, 0.24, 0.3], "900 K": [0.25, 0.25, 0.26, 0.31]}, "seebeck_mass_in_electron_masses": {"300 K": [0.69, 0.69, 0.69, 1.0], "600 K": [0.7, 0.7, 0.71, 1.0], "900 K": [0.74, 0.74, 0.76, 1.0]}, "highest_power_factor_over_relaxation_time_1e10_W_per_m_K2_s": {"300 K": 10, "600 K": 34, "900 K": 70}, "doping_at_that_power_factor_per_cm3": {"300 K": 5e+19, "600 K": 1e+21, "900 K": 1e+21}, "seebeck_coefficient_at_that_power_factor_microvolt_per_K": {"300 K": -131, "600 K": -60, "900 K": -88}, "with_a_coefficient_of_at_least_100_microvolt_per_K": {"highest_power_factor_over_relaxation_time_1e10_W_per_m_K2_s": {"600 K": 29, "900 K": 66}, "doping_at_that_power_factor_per_cm3": {"600 K": 2e+20, "900 K": 7e+20}, "seebeck_coefficient_at_that_power_factor_microvolt_per_K": {"600 K": -108, "900 K": -100}}, "gap_of_these_bands_eV": 0.1}, "structure": {"cell": {"a": 3.623, "c": 7.21}, "sites": [["Hg", "1a", 0, 0, 0], ["Ge", "1b", "1/3", "2/3", 0.3781], ["Se", "1c", "2/3", "1/3", 0.5767]], "relaxed_in": "r²SCAN+rVV10", "starting_structure": "a calculated one from the Alexandria database"}, "ground_state": {"method": "r²SCAN+rVV10", "program": "dft", "energy_above_hull_meV_per_atom": 97, "magnetic_order": "none"}, "notes_on_the_results": {"notes": ["The undoped crystal's own electrons and holes change the coefficient by 10 μV/K or more up to 10¹⁹ per cm³ at 300 K, up to 10¹⁹ at 600 K and up to 10²⁰ at 900 K, and the second set's often at heavier doping and lower temperature too. Those values hang on the gap, and on giving electrons and holes the same relaxation time. r²SCAN usually makes a gap too narrow. HSE06 gives these bands a gap of 0.20 eV.", "The bands have a gap of 0.10 eV, against a gap of 0.22 eV without spin–orbit coupling. A narrow gap or an overlap can change much with the method, and these results with it.", "Within 0.3 eV of their bottom, the conduction bands have minima at M (3 valleys). Valleys with a barrier of under 15 meV between them count as one.", "The highest power factor is sought among the dopings of 10¹⁷ to 10²¹ per cm³ that give the coefficient the carriers' own sign, and leave the Fermi level within 0.5 eV of the gap. At 600 and 900 K it is still rising at one of those limits. At 600 and 900 K its coefficient is under 100 μV/K in size, so the carriers' own conduction of heat would leave a poor thermoelectric.", "The remaining notes are on the crystal's structure and ground state.", "Another structure of this formula, one from Alexandria in space group P2_1/m, lies 25 meV per atom below the crystal.", "In r²SCAN+rVV10, a gap as narrow as this crystal's is often half the real one, or less."]}, "run_times": {"this_property": ["r²SCAN single point, 2 runs (3 atoms): 7 s (196 k-points) and 9 s (500 k-points) on 4 vCPUs (AMD EPYC).", "r²SCAN single point with band energies, 4 runs (3 atoms, 375 k-points): from 8 s (bands at 23 k-points) to 18 s (bands at 208 k-points) on 4 vCPUs (AMD EPYC), summing to 43 s.", "r²SCAN+SOC single point with band energies (3 atoms, 243 k-points, bands at 58 k-points): 19 s on 4 vCPUs (AMD EPYC).", "r²SCAN+SOC single point with band energies, 3 runs (3 atoms, 243 k-points): from 8 s (bands at 150 k-points) to 11 s (bands at 158 k-points) on 16 vCPUs (AMD EPYC), summing to 27 s.", "BoltzTraP2, band interpolation and Boltzmann transport (3 atoms, 6 bands, 517 irreducible k-points): 38 s on 4 vCPUs (AMD EPYC).", "BoltzTraP2, band interpolation and search for valleys (3 atoms, 6 bands, 517 irreducible k-points): 35 s on 4 vCPUs (AMD EPYC).", "Together these used 17 vCPU-minutes."]}}